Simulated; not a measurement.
{"formula": "Sr2La6Cu7FeO20", "space_group": "Pm", "property": "electric field gradients and quadrupole couplings", "method": {"name": "r²SCAN+U (U = 3 eV on Cu and 2.5 eV on Fe)", "program": "dft", "known_error": "In our tests on 74 crystals, none a known magnet or with a U, 83 quadrupole couplings lay typically 10% from the measured ones, but small ones can be far off, and in four salts with nearly degenerate d orbitals Fe's Mössbauer splittings were mostly 1.6 to 3 times too large."}, "notes": ["The gradients are for atoms at rest. Vzz is the tensor's principal value of largest size. A coupling is the size of eQVzz/h, for the isotope's tabulated quadrupole moment Q (Stone, IAEA, INDC(NDS)-0833, 2021). A site's number counts its element's sites in the structure's order.", "The gradients are those of the magnetic state, whose order, uneven filling of the orbitals or slight distortion can give a site a gradient or an asymmetry that the structure's symmetry forbids. Where it makes a site's atoms differ, the largest is given. An NQR line leaves out the hyperfine field of that order, which would split it.", "The remaining notes are on the crystal's structure and ground state.", "In our tests on ten oxides and oxychlorides of divalent Cu, the gap in r²SCAN with a U missed measured ones by 0.4 eV on average, and was from 1.0 too narrow to 0.4 too wide.", "r²SCAN+U can choose the wrong magnetic order, or give one to a crystal that really has none.", "Where Cu is beyond divalent, the gap and the moments can be false: r²SCAN with a U gave both to LaCuO₃, whose films are paramagnetic metals (Wang et al., arXiv:2504.07369, 2025)."], "caution": "The crystal's structure or ground state is in some doubt; see the notes after the results.", "values": {"sites": {"Sr1": {"Vzz_1e21_V_per_m2": 3.97, "asymmetry": 0.09, "isotope": "87Sr", "quadrupole_coupling_size_MHz": 29.3, "highest_NQR_line_MHz": 4.88}, "Sr2": {"Vzz_1e21_V_per_m2": 4.88, "asymmetry": 0.07, "isotope": "87Sr", "quadrupole_coupling_size_MHz": 36.0, "highest_NQR_line_MHz": 6.0}, "La1": {"Vzz_1e21_V_per_m2": 14.2, "asymmetry": 0.42, "isotope": "139La", "quadrupole_coupling_size_MHz": 70.5, "highest_NQR_line_MHz": 14.8}, "La2": {"Vzz_1e21_V_per_m2": 14.8, "asymmetry": 0.45, "isotope": "139La", "quadrupole_coupling_size_MHz": 73.8, "highest_NQR_line_MHz": 15.5}, "La3": {"Vzz_1e21_V_per_m2": 8.95, "asymmetry": 0.38, "isotope": "139La", "quadrupole_coupling_size_MHz": 44.6, "highest_NQR_line_MHz": 9.41}, "La4": {"Vzz_1e21_V_per_m2": 12.3, "asymmetry": 0.31, "isotope": "139La", "quadrupole_coupling_size_MHz": 61.1, "highest_NQR_line_MHz": 13.0}, "La5": {"Vzz_1e21_V_per_m2": 10.8, "asymmetry": 0.35, "isotope": "139La", "quadrupole_coupling_size_MHz": 53.6, "highest_NQR_line_MHz": 11.4}, "La6": {"Vzz_1e21_V_per_m2": 7.57, "asymmetry": 0.51, "isotope": "139La", "quadrupole_coupling_size_MHz": 37.7, "highest_NQR_line_MHz": 7.86}, "Cu1": {"Vzz_1e21_V_per_m2": -8.93, "asymmetry": 0.14, "Vzz_axis": "at 85° to its shortest bond (to O)", "isotope": "63Cu", "quadrupole_coupling_size_MHz": 47.5, "highest_NQR_line_MHz": 23.8}, "Cu2": {"Vzz_1e21_V_per_m2": -8.77, "asymmetry": 0.18, "Vzz_axis": "at 85° to its shortest bond (to O)", "isotope": "63Cu", "quadrupole_coupling_size_MHz": 46.6, "highest_NQR_line_MHz": 23.5}, "Cu3": {"Vzz_1e21_V_per_m2": 2.17, "asymmetry": 0.31, "Vzz_axis": "along b (towards a neighbouring O)", "isotope": "63Cu", "quadrupole_coupling_size_MHz": 11.6, "highest_NQR_line_MHz": 5.88}, "Cu4": {"Vzz_1e21_V_per_m2": -7.8, "asymmetry": 0.2, "Vzz_axis": "at 89° to its shortest bond (to O)", "isotope": "63Cu", "quadrupole_coupling_size_MHz": 41.5, "highest_NQR_line_MHz": 20.9}, "Cu5": {"Vzz_1e21_V_per_m2": -7.94, "asymmetry": 0.23, "Vzz_axis": "at 89° to its shortest bond (to O)", "isotope": "63Cu", "quadrupole_coupling_size_MHz": 42.2, "highest_NQR_line_MHz": 21.3}, "Cu6": {"Vzz_1e21_V_per_m2": 3.78, "asymmetry": 0.21, "Vzz_axis": "along b (towards a neighbouring O)", "isotope": "63Cu", "quadrupole_coupling_size_MHz": 20.1, "highest_NQR_line_MHz": 10.1}, "Cu7": {"Vzz_1e21_V_per_m2": 2.23, "asymmetry": 0.31, "Vzz_axis": "along b (towards a neighbouring O)", "isotope": "63Cu", "quadrupole_coupling_size_MHz": 11.9, "highest_NQR_line_MHz": 6.02}, "Fe": {"Vzz_1e21_V_per_m2": -1.76, "asymmetry": 0.72}, "O1": {"Vzz_1e21_V_per_m2": 9.48, "asymmetry": 0.34, "isotope": "17O", "quadrupole_coupling_size_MHz": 5.87, "highest_NQR_line_MHz": 1.72}, "O2": {"Vzz_1e21_V_per_m2": 9.58, "asymmetry": 0.34, "isotope": "17O", "quadrupole_coupling_size_MHz": 5.93, "highest_NQR_line_MHz": 1.74}, "O3": {"Vzz_1e21_V_per_m2": 9.31, "asymmetry": 0.47, "isotope": "17O", "quadrupole_coupling_size_MHz": 5.76, "highest_NQR_line_MHz": 1.66}, "O4": {"Vzz_1e21_V_per_m2": 3.5, "asymmetry": 0.3, "isotope": "17O", "quadrupole_coupling_size_MHz": 2.16, "highest_NQR_line_MHz": 0.638}, "O5": {"Vzz_1e21_V_per_m2": 9.31, "asymmetry": 0.43, "isotope": "17O", "quadrupole_coupling_size_MHz": 5.76, "highest_NQR_line_MHz": 1.67}, "O6": {"Vzz_1e21_V_per_m2": 9.38, "asymmetry": 0.41, "isotope": "17O", "quadrupole_coupling_size_MHz": 5.81, "highest_NQR_line_MHz": 1.69}, "O7": {"Vzz_1e21_V_per_m2": 11.2, "asymmetry": 0.09, "isotope": "17O", "quadrupole_coupling_size_MHz": 6.96, "highest_NQR_line_MHz": 2.09}, "O8": {"Vzz_1e21_V_per_m2": 9.2, "asymmetry": 0.47, "isotope": "17O", "quadrupole_coupling_size_MHz": 5.69, "highest_NQR_line_MHz": 1.64}, "O9": {"Vzz_1e21_V_per_m2": 9.49, "asymmetry": 0.22, "isotope": "17O", "quadrupole_coupling_size_MHz": 5.88, "highest_NQR_line_MHz": 1.75}, "O10": {"Vzz_1e21_V_per_m2": 6.75, "asymmetry": 0.25, "isotope": "17O", "quadrupole_coupling_size_MHz": 4.18, "highest_NQR_line_MHz": 1.24}, "O11": {"Vzz_1e21_V_per_m2": 10.6, "asymmetry": 0.17, "isotope": "17O", "quadrupole_coupling_size_MHz": 6.58, "highest_NQR_line_MHz": 1.96}, "O12": {"Vzz_1e21_V_per_m2": 7.0, "asymmetry": 0.25, "isotope": "17O", "quadrupole_coupling_size_MHz": 4.33, "highest_NQR_line_MHz": 1.28}, "O13": {"Vzz_1e21_V_per_m2": 6.86, "asymmetry": 0.25, "isotope": "17O", "quadrupole_coupling_size_MHz": 4.25, "highest_NQR_line_MHz": 1.26}, "O14": {"Vzz_1e21_V_per_m2": 6.53, "asymmetry": 0.38, "isotope": "17O", "quadrupole_coupling_size_MHz": 4.04, "highest_NQR_line_MHz": 1.18}, "O15": {"Vzz_1e21_V_per_m2": 7.35, "asymmetry": 0.18, "isotope": "17O", "quadrupole_coupling_size_MHz": 4.55, "highest_NQR_line_MHz": 1.36}, "O16": {"Vzz_1e21_V_per_m2": 5.87, "asymmetry": 0.28, "isotope": "17O", "quadrupole_coupling_size_MHz": 3.63, "highest_NQR_line_MHz": 1.07}, "O17": {"Vzz_1e21_V_per_m2": 6.65, "asymmetry": 0.29, "isotope": "17O", "quadrupole_coupling_size_MHz": 4.12, "highest_NQR_line_MHz": 1.22}, "O18": {"Vzz_1e21_V_per_m2": 10.1, "asymmetry": 0.17, "isotope": "17O", "quadrupole_coupling_size_MHz": 6.28, "highest_NQR_line_MHz": 1.87}, "O19": {"Vzz_1e21_V_per_m2": 5.84, "asymmetry": 0.28, "isotope": "17O", "quadrupole_coupling_size_MHz": 3.61, "highest_NQR_line_MHz": 1.07}, "O20": {"Vzz_1e21_V_per_m2": 11.8, "asymmetry": 0.1, "isotope": "17O", "quadrupole_coupling_size_MHz": 7.28, "highest_NQR_line_MHz": 2.18}}}, "structure": {"cell": {"a": 10.734, "b": 3.923, "c": 10.726, "beta": 90}, "sites": [["Sr", "1a", 0.0034, 0, -0.0004], ["Sr", "1a", 0.4496, 0, 0.4911], ["La", "1a", 0.2205, 0, 0.2671], ["La", "1a", 0.2239, 0, 0.7668], ["La", "1a", 0.5012, 0, 0.9897], ["La", "1a", 0.7174, 0, 0.7102], ["La", "1a", 0.7402, 0, 0.2089], ["La", "1a", 0.9492, 0, 0.484], ["Cu", "1b", 0.199, 0.5, 0.5194], ["Cu", "1b", 0.2531, 0.5, 0.0192], ["Cu", "1b", 0.4741, 0.5, 0.2396], ["Cu", "1b", 0.6965, 0.5, 0.4616], ["Cu", "1b", 0.755, 0.5, 0.9613], ["Cu", "1b", 0.9766, 0.5, 0.2407], ["Cu", "1b", 0.976, 0.5, 0.7397], ["Fe", "1b", 0.4743, 0.5, 0.7385], ["O", "1a", 0.1891, 0, 0.5249], ["O", "1a", 0.2612, 0, 0.0239], ["O", "1a", 0.4741, 0, 0.233], ["O", "1a", 0.4748, 0, 0.7476], ["O", "1a", 0.7023, 0, 0.4597], ["O", "1a", 0.7493, 0, 0.9599], ["O", "1a", 0.9766, 0, 0.2459], ["O", "1a", 0.9752, 0, 0.7329], ["O", "1b", 0.0657, 0.5, 0.4028], ["O", "1b", 0.1083, 0.5, 0.8583], ["O", "1b", 0.1363, 0.5, 0.1517], ["O", "1b", 0.3124, 0.5, 0.6549], ["O", "1b", 0.342, 0.5, 0.3584], ["O", "1b", 0.3898, 0.5, 0.9061], ["O", "1b", 0.5718, 0.5, 0.5858], ["O", "1b", 0.6026, 0.5, 0.1168], ["O", "1b", 0.6391, 0.5, 0.8286], ["O", "1b", 0.8173, 0.5, 0.3331], ["O", "1b", 0.8488, 0.5, 0.6158], ["O", "1b", 0.8751, 0.5, 0.0895]], "relaxed_in": "r²SCAN+U (U = 3 eV on Cu and 2.5 eV on Fe)", "starting_structure": "a calculated one from the Materials Project"}, "ground_state": {"method": "r²SCAN+U", "program": "dft", "energy_above_hull_meV_per_atom": 5, "magnetic_order": "antiferromagnetic"}, "notes_on_the_results": {"notes": ["By Löwdin's projections, Cu1's d orbitals hold 9.32 electrons, and dxy + dx²−y² − (dxz + dyz)/2 − dz² is −0.54, with z along the axis of Vzz; Cu2's d orbitals hold 9.32 electrons, and dxy + dx²−y² − (dxz + dyz)/2 − dz² is −0.54, with z along the axis of Vzz; Cu5's d orbitals hold 9.32 electrons, and dxy + dx²−y² − (dxz + dyz)/2 − dz² is −0.53, with z along the axis of Vzz. These counts move charge from anions to cations, so they compare only between sites with like neighbours, and to about 0.03 electron. A positive imbalance makes Vzz more positive, but uneven p orbitals, which aren't counted, often outweigh it.", "The remaining notes are on the crystal's structure and ground state.", "The electrons with a U may settle in several states, and this is the lowest that a search found in this cell."]}, "run_times": {"this_property": ["r²SCAN+U single point with electric field gradients (72 atoms, 48 k-points, spin-polarised): 3.9 min on 16 vCPUs (AMD EPYC).", "r²SCAN+U single point (72 atoms, 48 k-points, spin-polarised): 8.2 min on 16 vCPUs (AMD EPYC).", "Together these used 3.2 vCPU-hours."]}}